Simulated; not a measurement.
{"formula": "C2H2K2N8O5", "space_group": "Pnna", "property": "refractive index and optical absorption", "method": {"name": "r²SCAN+rVV10 by independent particles, moved to HSE06's gap, without excitons, local fields, phonons or spin–orbit coupling", "program": "dft", "known_error": "In our tests on 54 crystals with direct gaps over 1.2 eV, it missed the refractive index measured below the gap by 3% on average, while Abbe numbers were about a quarter too high, and absorption near the edge was often only half the measured."}, "notes": ["Local fields, which are strong in a molecule or a molecular ion, would lower the index most along its bonds, and can halve the birefringence, though they hardly changed a carbonate's.", "The onsets share the error of HSE06's gap. In our tests on 150 semiconductors to which it gave 1 to 4 eV, HSE06 missed the measured gap by 0.3 eV on average, and was up to about 1 eV too narrow in ionic ones.", "The remaining notes are on the crystal's structure and ground state.", "The gap in r²SCAN+rVV10 is typically 20 to 30% too narrow, by our tests."], "values": {"refractive_index_at_long_wavelengths": 1.85, "electronic_permittivity": 3.43, "refractive_index_at_589_nm": 1.97, "refractive_index_at_589_nm_by_polarisation": {"along a": 1.92, "along b": 1.94, "along c": 2.06}, "birefringence_at_long_wavelengths": 0.097, "birefringence_at_589_nm": 0.138, "abbe_number": null, "onset_of_direct_absorption_at_1_per_μm_eV": 2.56, "onset_above_band_gap_eV": 0.06, "onset_of_direct_absorption_at_10_per_μm_eV": 3.69, "direct_absorption_at_589_nm_per_μm": 0, "efficiency_of_an_ideal_solar_cell_0.5_μm_thick_by_direct_absorption_percent": 10.8}, "structure": {"cell": {"a": 24.292, "b": 7.867, "c": 4.703}, "sites": [["K", "4d", 0.0145, 0.25, 0.25], ["K", "4d", 0.2075, 0.25, 0.25], ["C", "8e", 0.1305, 0.6376, 0.0476], ["O", "4c", 0.25, 0, 0.9054], ["O", "8e", 0.0499, 0.0397, 0.7325], ["O", "8e", 0.1131, 0.1402, 0.0108], ["N", "8e", 0.0819, 0.6938, 0.1444], ["N", "8e", 0.0992, 0.0513, 0.8016], ["N", "8e", 0.1402, 0.5247, 0.8328], ["N", "8e", 0.1798, 0.6935, 0.1519], ["H", "8e", 0.2178, 0.519, 0.7141]], "relaxed_in": "r²SCAN+rVV10", "starting_structure": "a measured one from the Crystallography Open Database"}, "ground_state": {"method": "r²SCAN+rVV10", "program": "dft", "energy_above_hull_meV_per_atom": 593, "magnetic_order": "none"}, "notes_on_the_results": {"notes": ["Every transition is moved up by 0.97 eV, which makes the least direct gap 2.50 eV, as in HSE06. That is also its band gap.", "The transition across r²SCAN+rVV10's least direct gap, at Γ, is forbidden or nearly so: its Kane energy 2|p|²/m is under 0.01 eV. The first transition at that point whose mean Kane energy is 1 eV or more lies 1.23 eV higher.", "The polarisations' onsets lie close together: their spread, from where one reaches 1 per μm to where all do, is 0.08 eV.", "Up to 9 eV, the mean ε₂, smoothed by 0.1 eV, has 6 peaks, of which the lowest in energy and the most prominent are 0.49 at 2.9 eV, 10 at 3.9 eV, 1.4 at 5.6 eV and 2.6 at 7.0 eV.", "The mean index rises by 0.1868 from 656 to 486 nm, for an Abbe number of 5.2, which doesn't count, since the crystal absorbs at or near those wavelengths.", "Sunlight (AM1.5G) offers 6.2 mA/cm² above the band gap of 2.50 eV, of which a film 500 nm thick on a mirror, with no reflection at its front, absorbs 5.4. With only the radiative loss of a perfect absorber with that gap, a film's efficiency would be 10.8%."]}, "run_times": {"this_property": ["HSE06 single point with band energies (76 atoms, 15 k-points, bands at 7 k-points): 52 s on 32 vCPUs (AMD EPYC).", "r²SCAN+rVV10 single point with independent-particle optics (76 atoms, 18 k-points, 399 bands, k·p interpolation between the k-points): 76 s on 16 vCPUs (AMD EPYC).", "r²SCAN+rVV10 single point with independent-particle optics (76 atoms, 18 k-points, 1 k-point for the optics, 102 empty bands): 43 s on 16 vCPUs (AMD EPYC).", "Together these used 59 vCPU-minutes."]}}